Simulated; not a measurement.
{"property": "adsorption energy", "adsorbate": "HI", "adsorbate_name": "hydrogen iodide", "adsorbate_formula": "HI", "surface": "TiN(111), with a full layer of NH in the places of the next N", "series": ["Adsorption of the hydrogen halides on TiN(111), with a full layer of NH in the places of the next N, changing the halogen"], "definition": "The energy of the slab with one adsorbate, less those of the relaxed clean slab and the free adsorbate, so that a negative one means binding. It has no zero-point, thermal or spin–orbit term.", "method": "Plane-wave PAW DFT, with a dipole correction and Gaussian smearing of 0.2 eV, extrapolated to none. r²SCAN+rVV10 relaxed the slabs at a cutoff of 570 eV with a shifted 2×2 mesh, and their energies are single points with a shifted 3×3 mesh. rev-vdW-DF2 and vdW-DF2 each relaxed the lowest structure and its references again, with no search of its own (so a looser form may be lower in it) and with the slab scaled to its own lattice, at 510 eV (570 for vdW-DF2). The free adsorbate is in a box, at Γ with 0.01 eV of smearing. The DFT code's cutoffs are the middle of a smooth edge, and its single points have its search for lower electronic states. The slab's runs have no spin.", "slab": "The slab was cut from the bulk crystal, with 7 atomic layers, of which 4 are Ti. The lowest 3 are held at the bulk's places. A held layer of O covers its back. Its cell has 48 Ti, 48 N, 12 H and 12 O, and one adsorbate on one side, which is 1.08 per nm².", "search": "The learned potential PET-MAD with D3 and another learned potential proposed poses from 208 starts and 24 further moves. DFT took a few steps in 13 trials, and went on to relax 8. The search was for the whole molecule, and didn't look for its reactions, whose products may lie much lower. Starts were put in contact, so a barrier may lie between the gas and a structure here.", "known_errors": "This sort of face wasn't checked against measurements. On others r²SCAN+rVV10 mostly bound small adsorbates too strongly, with mean errors of 23% for atoms, radicals and CO on bare metals, 31% for other molecules there and 41% on bare conducting compounds. Against the RPA on its own structures, on Cu, Ru, Mo and TiN, r²SCAN+rVV10 bound molecules more strongly by 0.42 eV on average (44%, in 38 cases), and atoms and radicals by 0.45 eV (12%, in 17). rev-vdW-DF2 did so by 21% and 13%. In 70 random cases, two searches that were at least as thorough as this one differed by over 0.05 eV in five (by up to 1.2 eV, or about 50%), and in a sixth only one of them found a minimum with the molecule whole. So a lower structure is missed in a few per cent or more. In 25 cases, 1.3 to 2 times the area moved the energy by 0.02 eV on average (1%), and 0.19 at most. On ten metallic faces two more held layers moved CO's and O's energies by 0.06 eV on average (2%), and by 0.13 at most.", "notes": ["The full, ordered layer is an idealised ending."], "adsorption_energy_eV": {"r²SCAN+rVV10": -0.36, "rev-vdW-DF2": -0.31, "vdW-DF2": -0.25}, "agreement": "The 3 functionals agree on the sign. They span 0.11 eV, or 31% of r²SCAN+rVV10's value.", "lower_product_from_another_start": {"about": "So in r²SCAN+rVV10 the whole adsorbate is at best metastable. The barrier to this wasn't calculated and may be high, and other products may lie lower.", "binding": "It is split into I (with no bond to the surface) and H (bonded to the surface's N). Within the adsorbate 1 I–H bond opened.", "energy_from_the_same_zero_eV": {"r²SCAN+rVV10": -1.16, "rev-vdW-DF2": -1.03, "vdW-DF2": -0.78}}, "in_r²SCAN+rVV10": {"geometry": {"about": "A bond here is a distance within 0.4 Å of the sum of two covalent radii, or 0.3 Å with H.", "binding": "No atom of it is within bonding distance of the surface, and it has no ordinary hydrogen bond.", "pair_that_comes_nearest_to_a_bond_ang": {"adsorbate H to surface Ti": 2.73}, "height_of_its_lowest_I_over_the_outermost_N_ang": 3.35, "its_most_changed_bonds_free_and_adsorbed_ang": {"I–H": [[1.612, 1.65]]}, "largest_move_in_the_slab_but_for_H_ang": {"Ti": 0.05}, "shortest_distance_to_its_periodic_images_ang": 10.35}, "parts_of_the_energy_eV": {"straining_the_slab": 0.05, "straining_the_adsorbate": 0.01, "joining_the_two_in_those_shapes": -0.42}, "rVV10's_term_within_the_whole_eV": -0.18, "bader_charges_e": {"net_on_the_adsorbate's_atoms": -0.05}, "dipole_of_the_free_adsorbate_debye": 0.48, "work_function_clean_and_covered_eV": [2.49, 3.07], "d_band_centre_of_the_clean_site_from_the_fermi_level_eV": {"Ti": 1.08}, "vibrations": {"about": "Harmonic and unscaled. The slab is fixed. Modes against the surface are rough, and those under 100 cm⁻¹ aren't listed.", "free_per_cm": [2319], "adsorbed_per_cm": [1954, 332, 328], "change_of_zero_point_energy_on_adsorption_eV": 0.02}, "other_relaxed_structures": [{"binding": "No atom of it is within bonding distance of the surface. It donates 1 hydrogen bond.", "energy_from_the_same_zero_eV": -0.35}, {"binding": "No atom of it is within bonding distance of the surface. It accepts 3 hydrogen bonds.", "energy_from_the_same_zero_eV": -0.26}], "structure": {"about": "In Å, from the slab's nearest atom, with z along the outward normal.", "cell_ang": [[10.347, 0.0, 0.0], [-5.174, 8.961, 0.0], [0.0, 0.0, 27.0]], "adsorbate": ["I 0.96 1.66 2.35", "H 0.96 1.66 0.70"], "nearest_atoms_of_the_slab": ["H 0.00 0.00 0.00", "H 2.88 1.66 0.00", "H 0.00 3.33 0.00", "N 0.10 0.17 -0.99", "N 2.70 1.67 -1.00", "N 0.10 3.18 -1.00", "Ti 0.97 1.68 -2.03", "H 2.68 -1.31 0.01", "H -2.48 1.66 0.01", "H 2.68 4.64 0.01", "N 2.69 -1.32 -1.01", "N -2.49 1.67 -1.01", "N 2.69 4.66 -1.01"]}}, "as_the_other_functionals_relaxed_it": {"rev-vdW-DF2": {"lattice_longer_by_percent": 0.1, "distance_from_its_H_to_Ti_ang": 2.73}, "vdW-DF2": {"lattice_longer_by_percent": 2.5, "distance_from_its_H_to_Ti_ang": 3.1}}, "orbital_levels_from_the_vacuum_eV": {"about": "An empty level within 1.2 eV of the vacuum is left out.", "r²SCAN+rVV10": {"free_adsorbate": {"highest_filled": -7.08, "lowest_empty": -1.46}}}, "runs_below": "They are those on the slab with its adsorbate, and any that ran out of memory. The references' had like inputs, and are left out with their warnings. The first steps were stopped after six on purpose, which the DFT code can call a failure.", "run_times": ["relaxations with a learned potential, and not DFT (122 atoms): 19 s on one shared H100.", "search for poses with the learned potential PET-MAD-S 1.6.0 and D3 (122 atoms): 893 s on 16 vCPUs (AMD EPYC).", "r²SCAN+rVV10 first steps from several poses in the DFT code, 4 runs (122 atoms): 296 to 1,583 s each on 8 vCPUs (AMD EPYC, Intel Xeon).", "r²SCAN+rVV10 relaxation, 3 runs (122 atoms): 212 to 438 s each on 8 vCPUs (AMD EPYC, Intel Xeon).", "r²SCAN+rVV10 forces at displaced structures, for vibrations, in the DFT code (122 atoms): 636 s on 8 vCPUs (AMD EPYC).", "r²SCAN+rVV10 single point, 4 runs (122 atoms): 405 to 712 s each on 8 vCPUs (AMD EPYC, Intel Xeon).", "rev-vdW-DF2 relaxation, 2 runs (122 atoms): 367 to 428 s each on 8 vCPUs (Intel Xeon).", "rev-vdW-DF2 single point, 2 runs (122 atoms): 349 to 376 s each on 8 vCPUs (Intel Xeon).", "vdW-DF2 relaxation, 2 runs (122 atoms): 209 to 263 s each on 8 vCPUs (AMD EPYC, Intel Xeon).", "vdW-DF2 single point, 2 runs (122 atoms): 249 to 806 s each on 8 vCPUs (Intel Xeon)."]}